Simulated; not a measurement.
{"formula": "Ba2Ag2Ga", "space_group": "C2/m", "property": "electric field gradients and quadrupole couplings", "method": {"name": "r²SCAN", "program": "dft", "known_error": "In our tests on 74 crystals, none a known magnet or with a U, 83 quadrupole couplings lay typically 10% from the measured ones, but small ones can be far off, and in four salts with nearly degenerate d orbitals Fe's Mössbauer splittings were mostly 1.6 to 3 times too large."}, "notes": ["The gradients are for atoms at rest. Vzz is the tensor's principal value of largest size. A coupling is the size of eQVzz/h, for the isotope's tabulated quadrupole moment Q (Stone, IAEA, INDC(NDS)-0833, 2021). A site's number counts its element's sites in the structure's order.", "The gradients are those of the magnetic state, whose order, uneven filling of the orbitals or slight distortion can give a site a gradient or an asymmetry that the structure's symmetry forbids. Where it makes a site's atoms differ, the largest is given. An NQR line leaves out the hyperfine field of that order, which would split it."], "caution": "Some of these results are doubtful; see the notes after them.", "structure": {"cell": {"a": 12.245, "b": 4.725, "c": 12.432, "beta": 115.52}, "sites": [["Ba", "4i", 0.0954, 0, 0.3916], ["Ba", "4i", 0.2993, 0, 0.8617], ["Ag", "4i", 0.0406, 0, 0.9096], ["Ag", "4i", 0.394, 0, 0.3808], ["Ga", "4i", 0.433, 0, 0.1774]], "relaxed_in": "r²SCAN", "starting_structure": "a calculated one from the Alexandria database"}, "values": {"sites": {"Ba1": {"Vzz_1e21_V_per_m2": 5.9, "asymmetry": 0.21, "isotope": "137Ba", "quadrupole_coupling_size_MHz": 33.7, "highest_NQR_line_MHz": 17.0}, "Ba2": {"Vzz_1e21_V_per_m2": -6.14, "asymmetry": 0.05, "isotope": "137Ba", "quadrupole_coupling_size_MHz": 35.1, "highest_NQR_line_MHz": 17.5}, "Ag1": {"Vzz_1e21_V_per_m2": 12.2, "asymmetry": 0.66}, "Ag2": {"Vzz_1e21_V_per_m2": -9.77, "asymmetry": 0.64}, "Ga": {"Vzz_1e21_V_per_m2": 3.2, "asymmetry": 0.85, "Vzz_axis": "at 81° to its shortest bond (to Ag)", "isotope": "69Ga", "quadrupole_coupling_size_MHz": 13.2, "highest_NQR_line_MHz": 7.38}}}, "ground_state": {"method": "r²SCAN", "program": "dft", "energy_above_hull_meV_per_atom": 66, "magnetic_order": "antiferromagnetic"}, "notes_on_the_results": {"notes": ["By Löwdin's projections, Ga's p orbital along the axis of Vzz holds 0.79 electrons, and the two across it 0.84 each on average. These counts move charge from anions to cations, so they compare only between sites with like neighbours, and to about 0.03 electron. In our tests an imbalance of under 0.2 electron followed the gradient poorly.", "At Ba1, Ba2, Ag1 and Ag2, a coarser mesh of k-points may change the gradient by up to a quarter, or by 0.04 × 10²¹ V/m² where it is small.", "Where the asymmetry is near 1, Vzz's sign and axis say little.", "The remaining notes are on the crystal's structure and ground state.", "Each spin is spread over several atoms or lies between them. The spin density's absolute value adds up to 0.67 μB per formula unit, and the moments within atomic spheres, without their signs, to 0.19. The state that counts as parallel spins has a net moment of 0.47 μB per formula unit. DFT often gives a metal weak moments that the real one lacks, so this one's may not be real."]}, "run_times": {"this_property": ["r²SCAN single point with electric field gradients, 2 runs (20 atoms, spin-polarised): 3.1 min (320 k-points) and 13 min (192 k-points) on 16 vCPUs (Intel Xeon).", "r²SCAN single point (20 atoms, 160 k-points, spin-polarised): 3.5 min on 16 vCPUs (Intel Xeon).", "Together these used 5.2 vCPU-hours."]}}